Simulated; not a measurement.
{"material": "amorphous Zn₃₃Ga₃₁Sn₂₄In₁₂ oxide", "family": "amorphous oxide semiconductors", "design": {"base": "Zn", "second": "Ga", "second_percent": 31, "third": "Sn", "third_percent": 24, "fourth": "In", "fourth_percent": 12}, "nominal_atomic_percent": {"Ga": 12.63, "In": 4.89, "O": 59.27, "Sn": 9.78, "Zn": 13.44}, "method": "One cell of this glass, which learned potentials quenched from the melt and DFT then relaxed. One cell's values scatter about the glass's. Springs kept the hot anions from pairing. So fast a quench leaves more disorder than a real glass has, and the composition may really crystallise or unmix. VASP then calculated the cells in r²SCAN+rVV10 at one k-point, without spin. A cell counts as relaxed if no force is over 0.15 eV/Å. A learned potential proposes how the ions follow a strain or a field, and directions in which it slides are pinned. That can leave one cell's modulus a fifth too high. The moduli are Voigt's averages, an upper bound. Neighbours are counted within 1.32 times the cation's usual distance to its three nearest anions, and their means are over the cations. The mean bond length averages each kind of bond's median. The formation energy is from the elements' crystals and molecules, whose runs had their own cutoff and k-meshes, with no correction. The electrons' responses are plain r²SCAN's. ε∞ is from our DFT code, by perturbation theory on a 3×3×3 mesh, with the cells as VASP had relaxed them. The ions' part of κ is VASP's, with Born charges from a finite field at one k-point. The spectrum is VASP's, of independent electrons on a 3×3×3 mesh, with the empty bands raised by HSE06's shift. Tauc's line is fitted where α is 30,000 to 200,000 per cm, and no gap is given where it ends well below the cells' lowest transitions. The index is at 633 nm, from our DFT code's ε∞, with that spectrum's dispersion.", "check_against_measurements": {"summary": "Against measurements on dense films and bulk glasses of oxides and oxynitrides, this method's mean error, and its root-mean-square error in a change, were: density 1% low and 5% (45 cases); Young's modulus 18% low and 21% (29 cases); index 1% high and 3% (34 cases); dielectric constant κ 3% low and 37% (76 cases); Tauc gap 13% low and 23% (31 cases, and 1 with no value). Over amorphous materials of all sorts, they were 1% high and 2% for 50 bond lengths, and 1% high and 13% for 53 coordination numbers. No formation energy or thermal conductivity was compared. Those cases had ε∞ from VASP's finite field at one k-point, so the index and κ with our DFT code's ε∞ haven't been compared with measurements.", "properties": {"density": {"bar": "met", "least_change_taken_as_resolved": "12%"}, "Young's modulus": {"bar": "missed, with an error in a change of 21% (23% among films), against a bar of 11% and 64% for predicting no change", "least_change_taken_as_resolved": "26%"}, "refractive index": {"bar": "missed, with an error in a change of 4.1% among films, against a bar of 3.5% and 19% for predicting no change", "least_change_taken_as_resolved": "7%"}, "dielectric constant κ": {"bar": "missed, with an error in a change of 37% (45% among films), against a bar of 15% and 90% for predicting no change", "least_change_taken_as_resolved": "57%"}, "mean bond length": {"bar": "missed, with an error in a change of 2.7% among films, against a bar of 2% and 22% for predicting no change", "least_change_taken_as_resolved": "4%"}, "mean coordination number": {"bar": "missed, with an error in a change of 13% (15% among films), against a bar of 10% and 69% for predicting no change", "least_change_taken_as_resolved": "17%"}}}, "atoms_in_the_cell": {"Ga": 13, "In": 5, "O": 61, "Sn": 10, "Zn": 14}, "density_g_per_cm3": 6.03, "youngs_modulus_gpa": 124.832, "mean_coordination": 5.024, "mean_bond_length_angstrom": 2.01, "formation_energy_ev_per_atom": -1.817, "static_dielectric_constant": 12.676, "refractive_index": 2.06, "bulk_modulus_gpa": 113.321, "shear_modulus_gpa": 47.414, "electronic_dielectric_constant": 4.06, "hse06_gap_between_levels_at_gamma_ev": 2.456, "failures": [], "structure_from_the_learned_potential": {"cubic_cell_side_angstrom": 10.814, "positions_angstrom": {"Ga": [[1.635, 1.466, 5.819], [4.178, 1.114, 10.702], [9.818, 7.49, 4.126], [3.9, 9.674, 5.885], [1.701, 5.915, 3.337], [5.754, 3.005, 1.71], [7.488, 1.943, 7.826], [1.169, 0.833, 0.795], [5.215, 5.829, 1.148], [9.575, 10.619, 2.884], [5.337, 2.054, 4.956], [4.806, 8.646, 3.081], [10.431, 6.691, 0.967]], "In": [[2.461, 3.752, 8.577], [10.812, 3.72, 10.536], [7.913, 6.383, 6.874], [8.278, 3.598, 4.937], [2.342, 6.628, 10.557]], "O": [[0.48, 2.474, 1.418], [4.128, 0.678, 5.2], [6.94, 8.632, 10.103], [5.26, 8.889, 4.864], [6.445, 8.177, 7.358], [0.406, 10.442, 1.941], [5.299, 4.171, 0.171], [2.283, 8.95, 5.248], [8.316, 7.312, 5.098], [8.894, 4.591, 6.616], [6.092, 9.223, 1.847], [7.482, 3.063, 9.381], [2.983, 1.565, 1.274], [5.811, 2.608, 7.405], [9.613, 8.149, 0.207], [6.599, 5.701, 8.622], [3.348, 9.68, 2.715], [0.542, 6.577, 4.626], [8.771, 7.423, 8.524], [9.693, 1.369, 3.921], [8.318, 0.111, 1.334], [4.424, 3.636, 5.023], [9.781, 9.95, 8.862], [7.63, 3.075, 1.54], [0.359, 6.245, 9.919], [1.376, 6.711, 1.716], [4.939, 6.819, 2.811], [4.114, 5.03, 8.376], [1.814, 4.092, 3.136], [3.992, 10.198, 10.379], [9.724, 1.818, 10.225], [10.439, 9.264, 4.158], [7.263, 0.454, 9.005], [4.538, 4.363, 2.374], [3.062, 6.014, 4.676], [1.384, 0.65, 9.775], [8.435, 9.802, 6.506], [0.424, 3.143, 8.536], [2.126, 4.373, 10.638], [4.032, 2.369, 9.346], [9.157, 1.685, 7.159], [4.348, 7.014, 0.005], [7.055, 6.135, 0.993], [7.137, 1.956, 5.349], [7.913, 10.218, 3.83], [5.427, 1.677, 3.077], [3.849, 10.365, 7.575], [1.69, 8.481, 9.737], [3.437, 7.703, 7.298], [0.707, 0.286, 6.866], [5.87, 1.435, 0.572], [9.627, 4.112, 3.459], [0.299, 7.976, 7.133], [0.655, 3.089, 5.427], [1.64, 5.221, 6.969], [5.878, 5.919, 5.966], [6.956, 4.714, 3.693], [1.722, 1.155, 3.981], [2.753, 2.471, 6.893], [9.568, 5.028, 0.625], [9.324, 6.775, 2.523]], "Sn": [[0.32, 2.701, 3.43], [10.586, 1.044, 8.541], [1.865, 7.131, 6.166], [5.048, 5.361, 4.215], [5.054, 6.691, 7.62], [10.634, 8.082, 9.149], [7.835, 1.599, 10.808], [5.633, 3.853, 9.069], [7.777, 9.383, 8.4], [8.276, 4.974, 2.145]], "Zn": [[4.255, 1.377, 7.563], [7.983, 8.987, 0.93], [2.568, 4.061, 5.525], [7.616, 6.707, 10.041], [2.794, 3.566, 1.493], [7.174, 8.893, 5.178], [5.155, 8.862, 0.107], [2.674, 9.904, 8.994], [3.543, 0.766, 3.142], [10.471, 9.556, 6.192], [8.578, 0.612, 5.402], [6.619, 0.176, 2.58], [10.733, 4.224, 6.9], [1.542, 9.686, 3.492]]}}, "structure_relaxed_by_dft": {"cubic_cell_side_angstrom": 10.788, "positions_angstrom": {"Ga": [[1.843, 1.392, 5.761], [4.175, 1.126, 10.7], [9.776, 7.489, 4.125], [3.839, 9.598, 5.924], [1.69, 5.896, 3.321], [5.76, 3.004, 1.752], [7.484, 1.973, 7.786], [1.136, 0.842, 0.781], [5.22, 5.838, 1.16], [9.524, 10.614, 2.872], [5.242, 2.014, 4.983], [4.776, 8.636, 3.068], [10.417, 6.678, 0.954]], "In": [[2.453, 3.774, 8.568], [10.764, 3.701, 10.503], [7.915, 6.294, 6.842], [8.266, 3.438, 4.867], [2.351, 6.601, 10.514]], "O": [[0.425, 2.466, 1.418], [3.892, 0.715, 5.214], [6.935, 8.604, 10.065], [5.235, 8.988, 4.833], [6.413, 8.216, 7.324], [0.359, 10.399, 1.896], [5.34, 4.18, 0.203], [2.225, 8.932, 5.214], [8.267, 7.269, 5.084], [8.846, 4.485, 6.549], [6.071, 9.198, 1.834], [7.487, 3.072, 9.37], [2.95, 1.572, 1.272], [5.792, 2.663, 7.413], [9.567, 8.115, 0.176], [6.616, 5.702, 8.609], [3.3, 9.628, 2.654], [0.525, 6.561, 4.607], [8.762, 7.389, 8.464], [9.582, 1.431, 3.907], [8.287, 0.106, 1.328], [4.392, 3.629, 5.034], [9.788, 9.932, 8.83], [7.642, 3.054, 1.564], [0.36, 6.221, 9.879], [1.392, 6.713, 1.698], [4.96, 6.808, 2.835], [4.093, 5.101, 8.426], [1.806, 4.081, 3.102], [3.973, 10.185, 10.373], [9.714, 1.783, 10.178], [10.4, 9.264, 4.141], [7.249, 0.467, 8.96], [4.518, 4.351, 2.39], [3.054, 6.007, 4.662], [1.403, 0.668, 9.735], [8.46, 9.74, 6.488], [0.418, 3.137, 8.508], [2.11, 4.367, 10.619], [4.041, 2.416, 9.376], [9.156, 1.672, 7.106], [4.349, 7.009, 0.002], [7.062, 6.149, 1.017], [7.047, 1.86, 5.403], [7.878, 10.165, 3.815], [5.372, 1.646, 3.107], [3.88, 10.357, 7.591], [1.713, 8.44, 9.672], [3.474, 7.742, 7.167], [0.789, 0.291, 6.834], [5.87, 1.43, 0.606], [9.632, 4.134, 3.474], [0.304, 7.948, 7.104], [0.745, 3.039, 5.412], [1.62, 5.22, 6.97], [5.85, 5.927, 5.972], [6.929, 4.635, 3.694], [1.653, 1.105, 3.898], [2.792, 2.485, 6.944], [9.53, 5.019, 0.612], [9.302, 6.779, 2.51]], "Sn": [[0.327, 2.693, 3.434], [10.595, 1.05, 8.477], [1.851, 7.102, 6.134], [5.039, 5.339, 4.226], [5.064, 6.724, 7.637], [10.617, 8.057, 9.104], [7.827, 1.594, 10.778], [5.634, 3.889, 9.071], [7.782, 9.363, 8.374], [8.273, 4.97, 2.163]], "Zn": [[4.282, 1.393, 7.644], [7.945, 8.939, 0.952], [2.552, 4.056, 5.541], [7.672, 6.689, 10.036], [2.799, 3.57, 1.486], [7.13, 8.854, 5.203], [5.154, 8.851, 0.083], [2.649, 9.924, 8.986], [3.489, 0.742, 3.084], [10.521, 9.556, 6.157], [8.542, 0.554, 5.398], [6.589, 0.176, 2.576], [10.696, 4.148, 6.846], [1.502, 9.646, 3.434]]}}, "run_times": ["r²SCAN response to a field in our DFT code, 4 runs (101 to 103 atoms): 27 to 30 s each on one H100."]}